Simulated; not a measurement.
{"formula": "V(SO4)F", "space_group": "P-1", "property": "Bader charges", "method": {"name": "r²SCAN+U (U = 1 eV on V), with Bader's analysis of the density", "program": "our DFT code", "known_error": "In our tests on over 100 crystals, our DFT code's and VASP's mean charges of an element differed by 0.01 e in the median, and by about 0.3 e at most, in perchlorates, where our DFT code's match a calculation with all the electrons."}, "notes": ["A Bader charge is not an oxidation state: in a salt it's usually smaller, and in an alloy it also counts how the atoms share the space.", "Our own script averages the atoms' charges, and gives any maximum of the density on a bond between two like atoms of a non-metal or metalloid to those atoms.", "The remaining notes are on the crystal's structure and ground state.", "In our tests on oxides, the gap in r²SCAN with a U missed measured ones by 0.5 eV on average, and was about as often too wide as too narrow.", "r²SCAN+U can choose the wrong magnetic order, or give one to a crystal that really has none."], "caution": "The crystal's structure or ground state is in some doubt; see the notes after the results.", "values": {"mean_charges_e": {"V": 2.11, "S": 4.13, "O": -1.38, "F": -0.71}, "mean_basin_volumes_Å3": {"V": 7.9, "S": 3.4, "O": 15.0, "F": 13.9}}, "structure": {"cell": {"a": 5.151, "b": 5.187, "c": 7.269, "alpha": 108.18, "beta": 109.31, "gamma": 95.24}, "sites": [["V", "1a", 0, 0, 0], ["V", "1b", 0, 0, 0.5], ["S", "2i", 0.3336, 0.6343, 0.2622], ["O", "2i", 0.1314, 0.6699, 0.37], ["O", "2i", 0.2692, 0.761, 0.1022], ["O", "2i", 0.3113, 0.3322, 0.1634], ["O", "2i", 0.3788, 0.2468, 0.582], ["F", "2i", 0.112, 0.9425, 0.7644]], "relaxed_in": "r²SCAN+U (U = 1 eV on V)", "starting_structure": "a guess, made by putting other elements into another crystal's structure, and relaxing or resizing it with learned potentials"}, "ground_state": {"method": "r²SCAN+U", "program": "our DFT code", "energy_above_hull_meV_per_atom": 0, "magnetic_order": "ferromagnetic", "kind_of_order_is_decided_in_this_method": false}, "notes_on_the_results": {"notes": ["The remaining notes are on the crystal's structure and ground state.", "The magnetic order is undecided, since the lowest states are too close to rank with confidence.", "The gap depends on the order: in r²SCAN+U and on the same k-points, another state, with opposed spins and no net moment, has a gap that is 0.28 eV wider."]}, "run_times": {"this_property": ["Our DFT code, r²SCAN+U single point with Bader charges (14 atoms, 280 k-points, spin-polarised): 44 s on 16 vCPUs (AMD EPYC)."]}}